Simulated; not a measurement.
{"formula": "Na2CuGaF7", "space_group": "C2/c", "property": "vacancy", "of": {"defect": "Ga vacancy", "site": ["Ga", "4e", 0, 0.7542, 0.25], "ends_as": "Na on Ga's site beside a vacancy of Na", "charge": 0}, "method": {"name": "r²SCAN supercell, relaxed in a fixed cell", "program": "dft", "known_error": "In 25 pure metals the vacancy's energy was 0.3 eV from the measured one on average and up to 1.1 eV off, and five vacancies other than O's in compounds with a gap were 0.2 to 1.1 eV too low; no alloy or metallic compound was checked, and of magnetic compounds only two oxides, whose O vacancies were 0.3 and 0.9 eV too high."}, "notes": ["It is in an antiferromagnetic supercell of 132 atoms that repeats every 12.3 Å.", "In the compound the chemical potential of Ga is at most its element's, and wherever it is lower, the vacancy costs less by as much.", "Only the neutral defect was calculated, though in a crystal with a gap a charged one may cost less.", "An element's sites are numbered in the order in which the structure lists them.", "The remaining notes are on the crystal's structure and ground state.", "r²SCAN can choose the wrong magnetic order, or give one to a crystal that really has none."], "caution": "Some of these results are doubtful; see the notes after them.", "values": {"formation_energy_with_its_atom_put_in_its_element_eV": 7.51, "the_same_with_no_atom_moved_eV": 13.06, "element_as": "α-Ga (space group Cmce)", "change_of_net_moment_muB": null}, "structure": {"cell": {"a": 12.257, "b": 7.284, "c": 12.824, "beta": 109.76}, "sites": [["Na", "4a", 0, 0, 0], ["Na", "4e", 0, 0.2256, 0.25], ["Na", "8f", 0.2492, 0.4607, 0.256], ["Cu", "4b", 0, 0.5, 0], ["Cu", "4c", 0.25, 0.25, 0], ["Ga", "4d", 0.25, 0.25, 0.5], ["Ga", "4e", 0, 0.7542, 0.25], ["F", "8f", 0.045, 0.0558, 0.673], ["F", "8f", 0.0527, 0.4346, 0.6788], ["F", "8f", 0.0899, 0.3139, 0.4605], ["F", "8f", 0.1229, 0.3254, 0.0454], ["F", "8f", 0.1579, 0.2384, 0.8467], ["F", "8f", 0.2038, 0.023, 0.5387], ["F", "8f", 0.2103, 0.1903, 0.3462]], "relaxed_in": "r²SCAN", "starting_structure": "a calculated one from the Materials Project"}, "ground_state": {"method": "r²SCAN", "program": "dft", "energy_above_hull_meV_per_atom": 10, "magnetic_order": "antiferromagnetic"}, "notes_on_the_results": {"notes": ["Of the sites that DFT relaxed, the cheapest is Ga2.", "Relaxing moves the nearest atoms: 6 F by 0.26 to 0.49 Å outwards. One Na atom moves into the empty site and leaves its own, so the defect is an antisite beside a vacancy of Na. The distances that shorten by 0.4 Å or more, to under 3.6 Å, are 1 Na–Na from 7.28 to 3.24 Å, 2 F–Na from 5.39 to 2.20 Å, 2 F–Na from 4.35 to 2.22 Å, 2 Na–Na from 6.19 to 3.32 Å, 2 F–Na from 2.79 to 2.28 Å, 2 Na–Na from 6.49 to 3.48 Å and 4 more, which may include new bonds.", "It has a net moment of 0.08 μB. This cell's electrons don't divide between the spins in whole numbers, as a lone defect's would, so its moment is unsure. The crystal's gap in r²SCAN is 1.21 eV, and the vacancy leaves 8.0 empty states in it, about 0.7 eV above the valence band, and 3.0 holes in the valence band or near it. Further empty levels lie down to about 0.3 eV under the conduction band. Electrons or holes crowd the band of so small a cell, and an estimate of that, 0.80 eV, has been taken off the energy. Even so, the vacancy's energy can lie 0.5 eV from a lone one's.", "Many real oxides, nitrides and halides trap a hole on one or two anions beside a cation's vacancy, and a functional without exact exchange tends to spread it. So such a vacancy's empty levels may lie much deeper in the gap, and nothing here shows that it is a shallow acceptor.", "One Na lies 8.0 Å away, about as far as the supercell reaches, yet its bond to one F, which is 7.3 Å from the defect, goes from 2.75 to 2.59 Å. So the distortion may be that of the defect and its copies together, and a lone one's may differ. A learned potential (PET-OMat) gave DFT its first guesses, and found no other low minimum by pushing the atoms around this vacancy. 14 further starting structures for DFT had a new bond between two of the vacancy's anions, or one anion moved into the empty site. One of the second kind gave the lowest form. Also relaxed: Ga1, 0.93 eV higher (its largest move is F's 1.51 Å and its shortest new contact is F–Na at 2.30 Å); Ga2 from its first guess, 1.58 eV higher (its largest move is F's 1.49 Å and its shortest new contact is F–Na at 2.40 Å).", "The remaining notes are on the crystal's structure and ground state.", "Without a U, the gap in r²SCAN of a compound with moments on an open d shell can be several times too narrow."]}, "run_times": {"this_property": ["The learned potential PET-OMat, relaxations of a supercell with a vacancy (131 atoms, 2 defect positions): 5.2 min on 16 vCPUs (AMD EPYC).", "r²SCAN relaxation in a fixed cell, 19 runs (8 k-points, spin-polarised): from 5.0 min (131 atoms, 8 steps) to 19 min (131 atoms, 15 steps) on 16 vCPUs, summing to 3.0 h.", "r²SCAN single point, 25 runs (spin-polarised): from 25 s (44 atoms, 24 k-points) to 5.4 min (132 atoms, 18 k-points) on 16 vCPUs, summing to 67 min.", "Together these used 68 vCPU-hours.", "Its runs, timed or not, include those on the perfect crystal, but not any shared ones behind its element's energy."]}}